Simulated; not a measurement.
{"formula": "Cs2RbPa2O7", "space_group": "I4/mmm", "property": "orbital make-up of the electronic states", "method": {"name": "r²SCAN, with Löwdin's projections of the states", "program": "our DFT code", "known_error": "In our tests on 61 crystals, our DFT code and VASP agreed within 0.05 eV on a centre and 1 point on a share nine times in ten, but another choice of orbitals often changes a share by 10 to 60% of itself, and typically moves a centre by 0.1 eV, or by 0.3 for an early metal's d and 0.7 for a metal's p."}, "notes": ["Our DFT code projects the states on free atoms' orbitals, made orthogonal by Löwdin's method, and our own script averages over energy, so counts and shares are approximate.", "A shell's centre is the mean energy of the middle 80% of its filled states, over all its element's atoms, and its marks are the means around their 10% and 90% points. Its count includes its share of the bonds, so a formally empty shell has one too.", "What a shell has below the lowest energy that is counted, as in the 2s bands of N, O and F, is left out, so its count can be short.", "Energies are from the Fermi level, and states are counted down to −12 eV, or −17 for Cs 5p and Rb 4p. A shell may have gaps between its marks, so its centre is a mean and needn't be a level. Weight in a distant band can pull a mark far out, and the centre too.", "In reality the 5f states of Pa are much changed by spin–orbit coupling and by correlation, which are left out, so their figures are only a rough guide.", "Densities of states are of both spins, and are converged to about 5%, except beside narrow peaks and in dips. Those at the Fermi level are averaged over about 0.1 eV, so beside a steep edge they take in its tail.", "The empty d shells of Cs and Rb aren't projected on, though those of Ca, Sr and Ba are. So the other atoms' figures take in part of that weight, and can read up to about a fifth higher than they would beside one of those three.", "The rest of the states lies in shells that aren't named, such as most elements' outer s, or in no orbital, as between the atoms. Most metals' empty p shells aren't projected on, so their neighbours' counts and shares take in part of that weight.", "The d shell of Pa is wide enough to take in part of the neighbours' states, so its weight in the filled states and at the Fermi level can be too high.", "These states are calculated without spin–orbit coupling, which would split Cs 5p and Rb 4p.", "The remaining notes are on the crystal's structure and ground state.", "Few compounds of Pa have been made, so a missing competing phase is likelier than usual."], "caution": "The crystal's structure or ground state is in some doubt; see the notes after the results.", "structure": {"cell": {"a": 4.421, "c": 23.804}, "sites": [["Cs", "4e", 0, 0, 0.1919], ["Rb", "2a", 0, 0, 0], ["Pa", "4e", 0, 0, 0.4083], ["O", "2b", 0, 0, 0.5], ["O", "4e", 0, 0, 0.3239], ["O", "8g", 0, 0.5, 0.0906]], "relaxed_in": "r²SCAN", "starting_structure": "a calculated one from the Alexandria database"}, "values": {"filled_shells": {"Cs 5p": {"electrons_per_atom": 5.9, "centre_eV": -6.86, "lower_mark_eV": -7.3, "upper_mark_eV": -6.1}, "Rb 4p": {"electrons_per_atom": 5.9, "centre_eV": -8.99, "lower_mark_eV": -9.1, "upper_mark_eV": -8.8}, "Pa 6d": {"electrons_per_atom": 1.7, "centre_eV": -2.58, "lower_mark_eV": -5.0, "upper_mark_eV": -1.6}, "Pa 5f": {"electrons_per_atom": 1.6, "centre_eV": -1.43, "lower_mark_eV": -2.4, "upper_mark_eV": -0.3}, "O 2p": {"electrons_per_atom": 4.7, "centre_eV": -1.57, "lower_mark_eV": -3.0, "upper_mark_eV": -0.4}}, "states_at_the_fermi_level_per_eV_per_atom": 0.47, "mean_states_per_eV_per_atom_in_ranges_from_the_fermi_level": {"−1.5 to 0 eV": 1.03, "−0.3 to 0 eV": 0.7, "0 to 0.3 eV": 0.26, "0 to 1.5 eV": 0.056}, "shares_at_the_fermi_level_percent": {"O 2p": 76, "Pa 5f": 11, "Pa 6d": 1, "the rest": 11}, "states_at_the_fermi_level_per_eV_per_atom_of_its_element": {"Pa 6d": 0.028, "Pa 5f": 0.32, "O 2p": 0.62}}, "ground_state": {"method": "r²SCAN", "program": "our DFT code", "energy_above_hull_meV_per_atom": 31, "magnetic_order": "none"}, "notes_on_the_results": {"notes": ["Within 1.5 eV of the Fermi level the density of states, per eV and atom and averaged over about 0.1 eV, is highest (1.44) at −0.40 eV. It stays above half of that from −2.63 to −0.18 eV, which reaches beyond those 1.5 eV. Within 1.5 eV of the Fermi level it is lowest (0.000) at the upper end of that range.", "The remaining notes are on the crystal's structure and ground state.", "The ground state's Fermi level lies about 0.4 eV below a gap of about 3.4 eV, with 1 hole between them for every 12 atoms.", "By the formula's charges, its anions' p bands have holes, which r²SCAN tends to spread too far. A real crystal would probably trap those, on single anions or between two, and so have a gap.", "Spin–orbit coupling takes the ground state's density of states at the Fermi level from 0.47 to 0.31 per eV per atom."]}, "run_times": {"this_property": ["Our DFT code, r²SCAN single point with density of states (12 atoms, 8×8×8 k-mesh, 15×15×15 k-mesh for the density of states, spin-polarised): 2.0 min on 16 vCPUs (Intel Xeon)."]}}